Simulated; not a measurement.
{"formula": "Y3CoGe2", "space_group": "Pnma", "property": "magnetic ground state among collinear orders", "method": {"name": "r²SCAN", "program": "dft", "known_error": "On metals of V to Ni other than oxides and halides in our tests, it told rightly whether a magnet has a net moment or is an antiferromagnet in 82 of 96, made strong magnets' net moments 14% too large on average, and gave moments to 13 of 22 that have no magnetic order. Its competing phases and elements may have used any of our builds. Put on one zero, their energies agreed within 0.13 meV per atom in nine of ten, but about one magnetic run in fifty ended in another state."}, "notes": ["The moments are spins alone, and a site's is that within a sphere whose radius is about 0.4 of its atom's shortest bond.", "A label such as Y1 counts that element's sites, in the structure's order.", "Moments that are too large can reverse the polarisation's sign, as they do in iron.", "r²SCAN puts the magnetic metals Cr, Fe and Co too low in energy beside many of their compounds, so one that has been made can seem unstable, most of all where that element is among its competing phases.", "In our tests r²SCAN made most magnetic metals' net moments too large, a few by over half. A weak moment can be several times too large, and even a large one may not be real."], "caution": "Some of these results are doubtful; see the notes after them.", "structure": {"cell": {"a": 11.501, "b": 4.174, "c": 11.145}, "sites": [["Y", "4c", 0.0541, 0.25, 0.1302], ["Y", "4c", 0.223, 0.25, 0.8006], ["Y", "4c", 0.3792, 0.25, 0.059], ["Co", "4c", 0.1304, 0.25, 0.3736], ["Ge", "4c", 0.3078, 0.25, 0.4972], ["Ge", "4c", 0.4825, 0.25, 0.8167]], "relaxed_in": "r²SCAN", "starting_structure": "a calculated one from the Alexandria database"}, "values": {"magnetic_order": "ferrimagnetic", "kind_of_order_is_decided_in_this_method": true, "net_moment_μB_per_formula_unit": 0.07, "magnetisation_T": 0.006, "site_moments_μB": {"Y1": -0.1, "Y2": -0.17, "Y3": -0.15, "Co": 1.21, "Ge2": 0.04}, "spin_polarisation_at_fermi_level_percent": -53, "list_of_orders": [{"order": "parallel spins on Co", "energy_meV_per_magnetic_atom": 0}, {"order": "spins opposed in none of the Co–Co pairs at 4.17 Å, none at 4.61 Å and half at 6.38 Å", "energy_meV_per_magnetic_atom": 15.0}, {"order": "spins opposed in none of the Co–Co pairs at 4.17 Å, all at 4.61 Å and half at 6.38 Å", "energy_meV_per_magnetic_atom": 22}, {"order": "spins opposed in none of the Co–Co pairs at 4.17 Å, all at 4.61 Å and none at 6.38 Å", "energy_meV_per_magnetic_atom": 23}, {"order": "spins opposed in all of the Co–Co pairs at 4.17 Å, half at 4.61 Å and half at 6.38 Å", "energy_meV_per_magnetic_atom": 47}]}, "ground_state": {"method": "r²SCAN", "program": "dft", "energy_above_hull_meV_per_atom": 49}, "notes_on_the_results": {"notes": ["By their coarse meshes of k-points, the list's energies can be several meV off.", "The polarisation is averaged over about 0.1 eV, and is negative since it favours the minority spin.", "The sites' moments are largely cancelled by an opposed spin that is spread over the other atoms and between them.", "This is the lowest state found from 12 collinear starts. The list's distances and energies, per Co, are from rougher runs with fewer k-points, on the structure relaxed from parallel spins. With the two compared states relaxed and with the full k-points, the best other state whose large spins aren't parallel lies 11.1 meV per Co higher. The list leaves out further states, from +24 up."]}}